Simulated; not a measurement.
{"step": "Hf(CH3O)(MeCp)2(CH3)* → Hf(CH3O)(MeCp)2(CH2)* + H*", "abbreviations": {"MeCp": "methylcyclopentadienyl, C6H7"}, "face": "HfN(100)", "about": "Part of a network of reactions for the thermal atomic layer deposition of HfN on itself. The slab was cut from the crystal at rev-vdW-DF2's lattice (a = 4.529 Å), and is 6.9 Å thick, with its lowest 50% of atoms held and Hf and N outermost. In rev-vdW-DF2 it had the lowest surface energy of 6 endings with the film's own formula, of 6 low-index faces that aren't polar, each in its smallest cell. In rev-vdW-DF2's tests of this slab with Cl, CO and an adatom, a finer k-mesh than the energies' moved an energy of adsorption by up to 0.02 eV (1.1%), a wider cell (where the site was the same) by 0.01 eV (0.6%), and more held layers by 0.07 eV (3.0%), where the percentages are of those energies' mean size. Its low work function can bring the program's warning of density in the vacuum, but 7.5 Å more vacuum moved the energies of NH₃, NH₂ and Br by at most 0.001 eV (0.1% of their binding). Vibrations are taken on a rigid slab, so by the reduced mass the stretch of a bond to one of its N, other than H's, can be a quarter or more too low.", "method": "Plane-wave PAW DFT in our DFT code. rev-vdW-DF2 made the structures and vibrations, from starts that learned potentials proposed, and r²SCAN+rVV10, optB88-vdW and RPBE are single points on those structures. optB88-vdW is close kin to rev-vdW-DF2, so their agreement shows little, and RPBE has no dispersion, so it binds large fragments too weakly. A star marks what is adsorbed. Each fragment is alone in its cell on a clean face, where a film that grows is crowded and rough. Energies are electronic, with no zero-point energy unless they say so. The slab is Hf60N60, with its lowest 60 atoms held, in a cell of 1.54 nm² by 27.5 Å, with a dipole correction. Its k-mesh is 2×2 shifted for structures and 3×3 shifted for energies, which are extrapolated from a Gaussian smearing of 0.2 eV. Each energy had a search for lower electronic states. rev-vdW-DF2's also tested for a magnet, and the other methods have spin only where it found one. Wavenumbers are with the slab held still, so by the reduced mass the stretch of a bond to one of its atoms is too low, by up to about half where that atom is much the lighter. Reactants and products are each at their lowest found, and apart, from runs that aren't among those timed here. For a metal complex that any cycle doses, a whole silane, H2, O2, O3 and N2O, that is only among the forms in which it lands from the gas. Free molecules and solids were relaxed in rev-vdW-DF2 too, in cells and meshes of their own, and each method has one cutoff for them and the slab. Atoms count as bonded within 1.22 times the sum of their covalent radii plus 0.1 Å, and hollows of different stacking aren't told apart.", "search": "The learned potential PET-MAD began 18 scans and 40 guesses with the bonds half made, and refined the lowest, which it also tried at 24 other places. Another learned potential climbed from 32 copies of the lowest tops. A second search began from a low pose of Hf(CH3O)(MeCp)2(CH3)* that DFT had relaxed. DFT tried 6 of the lowest paths, and a lower one may exist. Moves between sites and conformers are taken to be faster than the step. One calculator jumped between all these structures, which is the likely cause of any warning on its trajectory's energy.", "known_errors": ["Against 15 barriers of small molecules on Ru, Rh, Ir and NiAl, derived from measurements (three are those of functionals that match molecular beams, one of them RPBE), the mean absolute error was 0.41 eV (46% of the mean size) in rev-vdW-DF2, 0.50 (55%) in r²SCAN+rVV10, 0.35 (39%) in optB88-vdW and 0.16 (18%) in RPBE. On average rev-vdW-DF2 put the 7 from the gas 0.56 eV (77%) too low, the 5 splittings on the surface 0.29 eV (31%) too low and the 3 recombinations 0.28 eV (22%) too high. In rev-vdW-DF2, 29 differences between them of over 0.2 eV (0.87 on average) were 58% off, and 86% had the right sign. So rev-vdW-DF2 missed our pass mark (0.2 eV and 25%, with differences under 50% off and 85% right in sign). RPBE met it. Trends between faces are barely tested. No measured case had a halogen, a precursor or a large ligand, or was on Mo or a silicide.", "In all 26 whole reactions that were checked against tabulated enthalpies (of metal halides, carbonyls and RuO₄), all four methods put the way from the gaseous precursor to the film too far uphill, by a mean 1.6 to 1.9 eV a molecule (47% to 57% of the mean size). Their spread doesn't show this error, and how it's shared among the steps is unknown.", "A random 162 steps were searched again on PET-MAD alone, about three times as hard and from another seed. In rev-vdW-DF2 its top was over 0.1 eV lower (about 14% of a typical barrier) in 24, and that much higher in 11. Only 10 of the lower ones were converged saddles that lead to the products, and those were at most 0.5 eV lower.", "As a test of the program alone, VASP made r²SCAN+rVV10 single points on the same structures for 1099 steps of smaller fragments without spin. Its barriers differed from our DFT code's by a mean 0.004 eV (0.6% of their mean size), and by at most 0.03."], "outcome": "The top is a saddle that was converged on DFT's forces, with a negative curvature along its mode. DFT relaxations from its two sides gave the structures before and after it. Those could stop at 0.05 eV/Å, so either may be a shelf and no true minimum.", "top_above_the_reactants_eV": {"rev-vdW-DF2": 1.1, "r²SCAN+rVV10": 1.1, "optB88-vdW": 1.07, "RPBE": 1.16, "range": "0.09 eV, 8% of their mean size (0.03 eV without RPBE)"}, "top_above_the_free_molecule_eV": {"rev-vdW-DF2": -1.16, "r²SCAN+rVV10": -1.75, "optB88-vdW": -1.45, "RPBE": 1.45, "range": "3.20 eV, 220% of their mean size (0.59 eV without RPBE)", "signs": "differ, but only by RPBE's"}, "reaction_energy_eV": {"r²SCAN+rVV10": -0.13, "optB88-vdW": -0.06, "RPBE": -0.2, "signs": "differ"}, "rates": {"about": "By transition-state theory, at kT/h over the highest in free energy of the top and the two sides, with no tunnelling, diffusion or count of equivalent paths. Where two fragments meet, a constant is per site, and is to be multiplied by both coverages. The adsorbate's atoms vibrate harmonically on a rigid slab, with imaginary modes and those under 50 cm⁻¹ raised to that, which understates the entropy of what is loosely bound.", "°C": [200, 300, 400], "forward": {"rev-vdW-DF2_zero_point_change_to_the_top_eV": -0.15, "rev-vdW-DF2_prefactor_over_the_top_at_300_°C_per_s": "4.6e+12", "log10_rate_constant_per_s": {"rev-vdW-DF2": [2.5, 4.3, 5.6], "r²SCAN+rVV10": [2.5, 4.3, 5.6], "optB88-vdW": [2.8, 4.6, 5.8], "RPBE": [1.9, 3.8, 5.1], "range": [0.9, 0.8, 0.7], "range_without_RPBE": [0.3, 0.3, 0.2]}}, "backward": {"rev-vdW-DF2_zero_point_change_to_the_top_eV": -0.09, "rev-vdW-DF2_prefactor_over_the_top_at_300_°C_per_s": "7.2e+13", "log10_rate_constant_per_s": {"rev-vdW-DF2": [4.0, 5.8, 7.1], "r²SCAN+rVV10": [1.7, 3.9, 5.4], "optB88-vdW": [2.7, 4.7, 6.2], "RPBE": [0.3, 2.7, 4.4], "range": [3.7, 3.1, 2.7], "range_without_RPBE": [2.3, 1.9, 1.7]}}, "from_the_gas": {"about": "Of an ideal gas that is trapped at every collision, and then either leaves or takes this step, on 15 sites a nm².", "collisions_per_site_and_s_at_10_Pa": [4100.0, 3700.0, 3500.0], "log10_chance_per_collision": {"rev-vdW-DF2": [0.0, 0.0, 0.0], "r²SCAN+rVV10": [0.0, 0.0, 0.0], "optB88-vdW": [0.0, 0.0, 0.0], "RPBE": [-21.0, -18.5, -16.7], "range": [21.0, 18.5, 16.7], "range_without_RPBE": [0.0, 0.0, 0.0]}}}, "in_rev-vdW-DF2": {"apart": {"Hf(CH3O)(MeCp)2(CH3)*": "Hf to 4 Hf and 1 N; C to 1 Hf (×3); H to 1 Hf; O to 1 Hf", "Hf(CH3O)(MeCp)2(CH2)*": "C to 1 Hf; O to 1 Hf", "H*": "H to 1 Hf"}, "along_the_path": {"before": {"eV_against_the_top_on_the_structures_mesh": -1.11, "parting_C2–H3_Å": 1.1, "bonded": "Hf to 4 Hf and 1 N; C to 1 Hf (×3); H to 1 Hf; O to 1 Hf"}, "top": {"eV_against_the_top_on_the_structures_mesh": 0.0, "parting_C2–H3_Å": 1.75, "bonded": "Hf to 4 Hf and 1 N; C to 1 Hf (×3); H to 1 Hf (×2); O to 1 Hf"}, "after": {"eV_against_the_top_on_the_structures_mesh": -1.05, "parting_C2–H3_Å": 3.64, "bonded": "Hf to 4 Hf and 1 N; C to 1 Hf (×3); H to 1 Hf (×2); O to 1 Hf"}}, "at_the_top": {"bonds_to_the_slab_Å": {"Hf1–N(s)": [2.25], "Hf1–Hf(s)": [3.18, 3.21, 3.33, 3.44], "C2–Hf(s)": [2.31], "H3–Hf(s)": [1.98], "C13–Hf(s)": [2.65], "C26–Hf(s)": [2.73], "H27–Hf(s)": [2.32], "O36–Hf(s)": [2.13]}, "own_bonds_Å": {"Hf1–C2": 2.24, "C6–C10": 1.5, "C10–C11": 1.41, "C11–C13": 1.43, "Hf1–C15": 2.44, "C13–C15": 1.46, "C10–C17": 1.4, "C15–C17": 1.42, "Hf1–C23": 2.64, "C19–C23": 1.5, "Hf1–C24": 2.54, "C23–C24": 1.41, "Hf1–C26": 2.46, "C24–C26": 1.43, "Hf1–C28": 2.53, "C26–C28": 1.43, "Hf1–C30": 2.6, "C23–C30": 1.43, "C28–C30": 1.41, "Hf1–O36": 2.25, "C32–O36": 1.41}, "bader_charge_e": -1.19, "bader_charges_e": {"Hf1": 1.94, "C2": -0.74, "C6": 0.03, "C10": -0.02, "C11": -0.11, "C13": -0.29, "C15": -0.24, "C17": -0.04, "C19": 0.04, "C23": -0.1, "C24": -0.13, "C26": -0.33, "C28": -0.13, "C30": -0.13, "C32": 0.53, "O36": -1.23}, "work_function_eV": {"clean": 2.87, "with_it": 2.87}, "d_band_centre_of_the_bonded_atoms_when_clean_eV": 1.44, "largest_move_of_a_slab_atom_Å": 0.28, "wavenumbers_cm-1": "977i 51 56 59 68 79 86 93 105 112 114 118 122 149 170 177 191 207 214 230 247 268 273 290 322 325 332 337 394 410 457 546 582 595 597 600 622 626 629 646 694 732 768 794 815 824 837 845 858 918 923 928 932 960 962 977 1006 1009 1017 1018 1036 1038 1049 1055 1119 1142 1182 1213 1221 1234 1281 1303 1323 1337 1342 1353 1361 1365 1368 1401 1409 1427 1429 1434 1440 1445 1456 1487 1493 2797 2862 2895 2914 2935 2939 2955 2969 2984 2998 3011 3021 3025 3038 3089 3103 3113 3123 3131", "structure_Å": "Hf1 0.00 0.00 2.33; C2 0.83 2.08 2.40; H3 2.32 2.45 1.57; H4 0.22 2.99 2.21; H5 1.44 2.30 3.29; C6 -1.75 4.63 4.07; H7 -0.86 5.04 3.54; H8 -1.58 4.79 5.14; H9 -2.61 5.25 3.76; C10 -1.98 3.19 3.75; C11 -2.77 2.70 2.69; H12 -3.52 3.28 2.14; C13 -2.62 1.27 2.61; H14 -3.40 0.60 2.22; C15 -1.79 0.88 3.74; H16 -1.93 -0.06 4.26; C17 -1.42 2.08 4.41; H18 -0.78 2.14 5.29; C19 -0.20 -1.58 5.71; H20 -0.80 -0.71 6.05; H21 -0.89 -2.40 5.47; H22 0.40 -1.90 6.57; C23 0.68 -1.25 4.55; C24 0.97 -2.07 3.44; H25 0.50 -3.02 3.21; C26 1.97 -1.43 2.64; H27 2.63 -1.96 1.93; C28 2.33 -0.21 3.30; H29 3.05 0.51 2.94; C30 1.51 -0.08 4.44; H31 1.50 0.76 5.13; C32 -2.57 -2.21 2.89; H33 -2.52 -3.31 2.82; H34 -3.57 -1.89 2.53; H35 -2.49 -1.93 3.95; O36 -1.55 -1.62 2.11; Hf(s) -2.18 1.29 0.00; Hf(s) 1.07 2.04 0.10; Hf(s) -1.41 -1.91 0.00; Hf(s) 1.76 -1.14 -0.06; N(s) -0.23 0.08 0.09"}}, "notes": ["Whatever has over nine atoms other than H is in a wider cell than the rest. Each energy is taken against its own cell's clean slab.", "In RPBE the reactant lies above the free molecule at this structure, so that method's rates here mean little."], "run_times": ["a search for a fragment's poses with the learned potential PET-MAD (156 atoms): 1,834 s on 16 vCPUs (AMD EPYC).", "a search for a step's saddles with the learned potential PET-MAD, 2 runs (156 atoms): 1,606 to 1,718 s each on 16 vCPUs (Intel Xeon).", "rev-vdW-DF2 search for a saddle and its ends in our DFT code, with the learned potential PET-MAD choosing the steps, 3 runs (156 atoms): 2,395 to 6,254 s each on 16 vCPUs (AMD EPYC, Intel Xeon).", "rev-vdW-DF2 relaxation of a slab in our DFT code (120 atoms): 125 s on 16 vCPUs (AMD EPYC).", "a run of our DFT code that needed more memory, 2 runs (120 to 156 atoms): 222 to 345 s each on 16 vCPUs (AMD EPYC).", "rev-vdW-DF2 single point on a slab in our DFT code, with a search for lower electronic states, 2 runs (120 to 156 atoms): 546 to 1,102 s each on 32 vCPUs (AMD EPYC, Intel Xeon).", "r²SCAN+rVV10 single point on a slab in our DFT code, with a search for lower electronic states, 2 runs (120 to 156 atoms): 994 to 1,161 s each on 16 vCPUs (Intel Xeon).", "optB88-vdW single point on a slab in our DFT code, with a search for lower electronic states, 2 runs (120 to 156 atoms): 194 to 323 s each on 16 vCPUs (AMD EPYC, Intel Xeon).", "RPBE single point on a slab in our DFT code, with a search for lower electronic states, 2 runs (120 to 156 atoms): 226 to 229 s each on 16 vCPUs (AMD EPYC, Intel Xeon).", "rev-vdW-DF2 single point on a slab in our DFT code, with a search for lower electronic states (120 atoms): 122 s on 16 vCPUs (AMD EPYC).", "searches for saddles and their ends with a learned potential, and not DFT (156 atoms): 11 s on one shared H100.", "rev-vdW-DF2 force constants of an adsorbate by finite differences in our DFT code, 6 runs (156 atoms): 1,917 to 3,269 s each on 16 vCPUs (AMD EPYC, Intel Xeon)."]}